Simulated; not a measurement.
{"material": "P6₃/mmc Zr(10-10) on P4/mbm Hf₃Ge₂(111)", "family": "joints between two conductors", "design": {"substrate": "Hf3Ge2", "film": "Zr", "fit": 1}, "method": "One abrupt interface between two stoichiometric slabs in vacuum, at 0 K, with the film strained to the substrate. Indices are on the axes of each space group's standard setting. Each crystal was relaxed beforehand in r²SCAN+rVV10 in VASP. The learned potential PET-MAD ranked its faces and endings, and with D3 chose the arrangement, and but for magnetic metals and some other magnets set the film's thinning and inner displacements and each slab's far face, which DFT holds as they are. r²SCAN+rVV10 in our DFT code (PAW, 480 eV, dipole correction) relaxed up to 6 Å on each side of the interface, and the same atoms of each slab alone, for up to three pairs of endings. The values are those of the pair with the highest work of separation less the cost of its two cuts, which is the potential's less what the bare slabs gain in DFT.", "check_against_measurements": {"summary": "The works were compared with published values for 30 pairs. The 6 pairs of solid elements, whose values rest on estimated surface energies, were 0.27 J/m² off (root mean square), but the 24 of a metal on a carbide, nitride or boride, mostly measured as liquid drops and then raised by 28% (the median by which the solid metals' calculated surface energies exceed their liquids' measured surface tensions), were 1.3 J/m² too high on average, and their differences hardly beat predicting none (1.15 against 1.26 J/m²). The work functions of 41 faces, nearly all of elements, were 0.31 eV off, and 0.11 eV too low on average. Works between other compounds, and the distance, are unchecked. About a fifth of the library was added after this comparison: most of its magnets, ordered alloys and semimetals, every crystal of over 24 atoms, and those with Pr, Nd or a noble gas.", "properties": {"work of separation": {"bar": "missed, with an error in a change of 1.18 J/m², against a bar of 0.45 and 1.44 for predicting no change", "least_change_taken_as_resolved": "1.45 J/m²"}, "contact potential": {"bar": "missed, with an error in a change of 0.41 eV, against a bar of 0.30 and 0.82 for predicting no change", "least_change_taken_as_resolved": "0.45 eV"}}}, "warnings": ["Nothing tests how far the two crystals would react in time, or whether this interface could be grown. Other faces, endings or oxygen contents can give very different values."], "caution": "Some of these results are doubtful; see the notes after them.", "substrate": {"formula": "Hf3Ge2", "space_group": "P4/mbm", "lattice_lengths_A": [7.088, 7.088, 3.684], "face": "(111)", "cells_in_the_ending": 1, "outer_planes_before_relaxing": "Ge₂, HfGe at 0.6 Å, Hf₄ at 1.5 Å, HfGe at 2.3 Å", "on_the_relaxed_bare_face": "each element's outermost atom lies at a depth of 0.0 Å for Ge and 0.6 Å for Hf", "bare_work_function_eV": 4.58}, "film": {"formula": "Zr", "space_group": "P6_3/mmc", "lattice_lengths_A": [3.236, 3.236, 5.14], "face": "(10-10)", "cells_in_the_ending": 1, "outer_planes_before_relaxing": "Zr, Zr at 0.9 Å, Zr at 2.8 Å", "note": "The lattice lengths are the unstrained crystal's, and the bare levels the strained film's.", "bare_work_function_eV": 3.68}, "fit": "4 cells of Zr(10-10) on 1 of Hf₃Ge₂(111), with [2-423] along [01-1], in 62.4 Å² and 80 atoms; the film is strained by −2.5% and −3.9% in the plane and +3.3% along its normal", "values": {"work_of_separation_J_per_m2": 3.72, "shortest_distance_across_A": 2.66, "contact_potential_eV": -0.9}, "standard_errors": {"work_of_separation_J_per_m2": 0.05, "contact_potential_eV": 0.1, "shortest_distance_across_A": 0.04}, "definitions": {"work_of_separation_J_per_m2": "The energy to part the interface into two relaxed slabs, with the film still strained.", "shortest_distance_across_A": "The shortest distance between an atom of the substrate and one of the film.", "contact_potential_eV": "The film's work function less the substrate's, on the bare faces that join.", "standard_errors": "Rough allowances for tied endings, a field in a slab, charge in r²SCAN's bands or a semimetal's gap on the k-mesh. They aren't statistical, and leave out the method's own error."}, "search": ["the learned potential PET-MAD, with D3's dispersion, relaxed 30 placings of 3 pairs of endings, and has a work of separation of 4.03 J/m² for this one", "Hf₃Ge₂ ends, before relaxing and in one cell of its face, in Ge₂, HfGe at 0.6 Å, Hf₄ at 1.5 Å, HfGe at 2.3 Å", "Zr ends, before relaxing and in one cell of its face, in Zr, Zr at 0.9 Å, Zr at 2.8 Å"], "other_endings": ["in the same DFT with Hf₃Ge₂ ending in Ge, HfGe at 0.6 Å, Hf₄ at 1.5 Å, HfGe at 2.3 Å (the cut goes through a plane of Ge₂, and leaves it partly filled, with Ge), which ranks 0.11 J/m² behind: contact potential −0.70 eV and work of separation 3.61 J/m², with a bare work function of 4.38 eV for Hf₃Ge₂ and Zr–Ge nearest across (its joined cell's furthest atom, of Zr, moved 0.90 Å)", "in the same DFT with Hf₃Ge₂ ending in Hf, Ge at 0.3 Å, Hf₄ at 1.0 Å, HfGe at 1.9 Å, which ranks 0.42 J/m² behind: contact potential −0.23 eV and work of separation 3.30 J/m², with a bare work function of 3.91 eV for Hf₃Ge₂ and Zr–Ge nearest across (its joined cell's furthest atom, of Zr, moved 1.56 Å; less sure, for a rearranged joined cell)", "another pair of endings ties with the first, in this ranking or in the potential's alone, so its values could have come first"], "bonding": "shortest distance across 2.66 Å (Zr–Ge, the film's atom first); contacts within 1.17 times their covalent radii and 0.7 Å of both atoms' shortest: Zr–Ge 17.6 per nm² at 2.66–2.88 Å, Zr–Hf 14.4 per nm² at 3.11–3.31 Å", "structure": {"cell_A": [[7.989, 0.0, 0.0], [-1.699, 7.806, 0.0], [0.0, 0.0, 38.4]], "symbols": "Hf Ge Hf Hf Hf Hf Ge Hf Ge Ge Hf Ge Hf Hf Hf Hf Ge Hf Ge Ge Hf Ge Hf Hf Hf Hf Ge Hf Ge Ge Hf Ge Hf Hf Hf Hf Ge Hf Ge Ge Zr Zr Zr Zr Zr Zr Zr Zr Zr Zr Zr Zr Zr Zr Zr Zr Zr Zr Zr Zr Zr Zr Zr Zr Zr Zr Zr Zr Zr Zr Zr Zr Zr Zr Zr Zr Zr Zr Zr Zr", "substrate_atoms": 40, "positions_from_the_learned_potential_A": [[-0.09, 3.29, 6.68], [5.76, 5.01, 6.67], [5.03, 2.44, 7.57], [0.12, 6.27, 7.58], [5.31, 7.62, 7.54], [3.12, 4.89, 7.54], [2.51, 7.63, 7.84], [2.11, 1.52, 8.47], [7.37, 2.03, 9.02], [1.03, 4.08, 9.03], [6.29, 4.59, 9.46], [4.17, 6.29, 9.72], [3.41, 3.7, 10.41], [-1.44, 7.59, 10.4], [5.26, 1.1, 10.42], [1.49, 6.33, 10.43], [2.56, 1.15, 11.14], [0.46, 2.85, 11.47], [5.72, 3.36, 11.92], [-0.62, 5.4, 11.92], [4.62, 5.93, 12.4], [2.51, 7.63, 12.68], [1.69, 5.08, 13.41], [6.53, 1.17, 13.41], [3.61, 2.5, 13.38], [-0.23, 7.65, 13.38], [0.88, 2.51, 14.12], [6.77, 4.2, 14.45], [4.02, 4.74, 14.88], [5.66, 6.78, 14.88], [2.92, 7.3, 15.3], [2.51, 1.2, 15.62], [0.01, 6.41, 16.29], [4.87, 2.53, 16.3], [1.92, 3.84, 16.39], [-0.2, 1.21, 16.38], [-0.73, 3.8, 17.23], [5.09, 5.55, 17.38], [2.34, 6.14, 17.76], [5.63, 0.31, 17.76], [6.01, 4.81, 31.73], [5.65, 1.89, 30.62], [-0.77, 3.83, 28.92], [6.86, 0.9, 27.77], [6.0, 4.81, 26.02], [5.64, 1.88, 24.91], [-0.81, 3.87, 22.75], [6.86, 0.84, 21.98], [5.46, 5.26, 20.64], [5.91, 2.49, 19.32], [0.44, 2.86, 31.73], [-1.62, 7.74, 30.62], [1.65, 1.88, 28.92], [-0.41, 6.76, 27.77], [0.43, 2.86, 26.02], [-1.63, 7.74, 24.91], [1.54, 1.98, 23.22], [-0.08, 7.13, 21.83], [0.82, 2.57, 19.97], [-1.67, 7.72, 19.23], [3.58, 6.76, 31.73], [3.23, 3.84, 30.62], [4.79, 5.79, 28.92], [4.43, 2.86, 27.77], [3.58, 6.76, 26.02], [3.22, 3.83, 24.91], [4.89, 5.71, 23.32], [4.15, 2.46, 21.83], [3.0, 7.24, 20.32], [3.24, 3.9, 19.23], [2.86, 0.91, 31.73], [0.8, 5.79, 30.62], [2.37, 7.74, 28.92], [2.01, 4.81, 27.77], [2.85, 0.91, 26.02], [0.8, 5.79, 24.91], [2.44, 7.69, 23.36], [2.07, 4.82, 21.98], [2.88, 0.91, 18.26], [0.27, 5.41, 19.32]], "relaxed_positions_A": [[-0.09, 3.29, 6.68], [5.76, 5.01, 6.67], [5.03, 2.44, 7.57], [0.12, 6.27, 7.58], [5.31, 7.62, 7.54], [3.12, 4.89, 7.54], [2.51, 7.63, 7.84], [2.11, 1.52, 8.47], [7.37, 2.03, 9.02], [1.03, 4.08, 9.03], [6.29, 4.59, 9.46], [4.17, 6.29, 9.72], [3.41, 3.7, 10.41], [-1.44, 7.59, 10.4], [5.26, 1.1, 10.42], [1.49, 6.33, 10.43], [2.56, 1.15, 11.14], [0.46, 2.85, 11.47], [5.72, 3.36, 11.92], [-0.62, 5.4, 11.92], [4.62, 5.93, 12.4], [2.52, 7.63, 12.69], [1.68, 5.08, 13.44], [6.52, 1.18, 13.44], [3.61, 2.5, 13.37], [-0.23, 7.65, 13.37], [0.88, 2.51, 14.12], [6.77, 4.2, 14.44], [4.03, 4.72, 14.89], [5.67, 6.77, 14.89], [2.94, 7.28, 15.32], [2.54, 1.17, 15.6], [0.05, 6.39, 16.28], [4.9, 2.5, 16.28], [1.94, 3.81, 16.42], [-0.17, 1.2, 16.42], [-0.7, 3.79, 17.21], [5.12, 5.53, 17.38], [2.36, 6.12, 17.8], [5.66, 0.3, 17.8], [6.1, 4.75, 31.77], [5.74, 1.82, 30.67], [-0.68, 3.77, 28.97], [6.95, 0.84, 27.82], [6.09, 4.75, 26.07], [5.73, 1.82, 24.96], [-0.73, 3.81, 22.77], [6.87, 0.77, 22.0], [5.46, 5.26, 20.66], [5.96, 2.48, 19.34], [0.53, 2.8, 31.77], [-1.53, 7.68, 30.67], [1.74, 1.82, 28.97], [-0.32, 6.7, 27.82], [0.52, 2.8, 26.07], [-1.54, 7.67, 24.96], [1.59, 1.94, 23.26], [-0.05, 7.05, 21.9], [0.87, 2.51, 20.08], [-1.65, 7.68, 19.27], [3.67, 6.7, 31.77], [3.32, 3.77, 30.67], [4.88, 5.72, 28.97], [4.52, 2.79, 27.82], [3.66, 6.7, 26.07], [3.31, 3.77, 24.96], [4.96, 5.65, 23.4], [4.23, 2.45, 21.9], [3.01, 7.23, 20.33], [3.28, 3.88, 19.27], [2.95, 0.85, 31.77], [0.89, 5.73, 30.67], [2.46, 7.67, 28.97], [2.1, 4.75, 27.82], [2.94, 0.85, 26.07], [0.89, 5.72, 24.96], [2.46, 7.67, 23.43], [2.15, 4.83, 22.0], [2.88, 0.9, 18.23], [0.29, 5.36, 19.34]], "largest_force_eV_per_A": 0.022}, "notes_on_the_results": {"warnings": ["The joined cell has rearranged, moving an atom of Zr in Zr by 2.1 Å, and another search could end elsewhere."]}, "run_times": ["structure search with the learned potential PET-MAD and D3 (80 atoms): 137 s on 16 vCPUs (AMD EPYC).", "r²SCAN+rVV10 relaxation of a slab in our DFT code, 7 runs (40 to 80 atoms): 32 to 341 s each on 16 vCPUs (Intel Xeon).", "r²SCAN+rVV10 single point of a slab in our DFT code, 7 runs (40 to 80 atoms): 38 to 336 s each on 16 vCPUs (Intel Xeon)."]}